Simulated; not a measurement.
{"formula": "AgAlSiO4", "space_group": "R3c", "property": "relaxed structure and formation energy", "method": {"name": "r²SCAN", "program": "dft", "known_error": "On oxides and halides in our tests, it missed measured formation enthalpies by 0.07 eV per atom and volumes by 1% on average. Its competing phases and elements may have used any of our builds. Put on one zero, their energies agreed within 0.13 meV per atom in nine of ten, but about one magnetic run in fifty ended in another state."}, "notes": ["A learned potential took the relaxation's first steps, and DFT finished it. No distortion of lower symmetry was looked for, except any that an order of spins or orbitals brings, so the crystal may be unstable against one.", "The hull is built from a list of measured and predicted phases of these elements, in the same method. Most of those were relaxed by a learned potential and then loosely by DFT, which in a few left the potential's cell as it was.", "In our tests the cohesive energies of 22 transition metals missed by 0.4 eV per atom on average, and a compound carries its elements' errors in proportion.", "A label such as O1 counts that element's sites, in the structure's order.", "The formation energy is relative to fcc Ag, fcc Al, diamond Si and O₂ molecules.", "Our list of phases has no other structure of this formula, so none was compared.", "The relaxed crystal is itself among the listed phases, one from the Materials Project.", "r²SCAN puts Cu's and Ag's filled d levels too high, so such a compound's gap is typically 0.8 to 1.5 eV too narrow, and can close."], "values": {"formation_energy_eV_per_atom": -2.474, "energy_above_hull_meV_per_atom": 68, "cohesive_energy_eV_per_atom": 5.69, "band_gap_eV": 3.0, "gap_is_direct": true, "least_direct_gap_eV": 3.0, "density_g_per_cm3": 2.97, "volume_Å3_per_atom": 18.14, "magnetic_order": "none", "dimensions_of_bonding": 3, "is_polar": true, "nearest_neighbours_Å": {"Si–O": 1.6, "Al–O": 1.72, "Ag–O": 2.3}, "neighbours": {"Ag": "6 O (3 at 2.30 to 2.31 and 3 at 2.94 to 3.00 Å)", "Al": "4 O (1 at 1.72, 1 at 1.75 and 2 at 1.76 Å) [AlO₄ tetrahedron, angles 107 to 115°]", "Si": "4 O (1 at 1.60, 2 at 1.63 and 1 at 1.64 Å) [SiO₄ tetrahedron]", "O1 and O2": "1 Si at 1.63 to 1.64 Å, 1 Al at 1.76 Å (Si–O–Al 146 to 147°) and 2 Ag (1 at 2.31 and 1 at 2.99 to 3.00 Å)", "O3": "1 Si at 1.60 Å, 1 Al at 1.72 Å (Si–O–Al 150°) and 1 Ag at 2.94 Å", "O4": "1 Si at 1.63 Å, 1 Al at 1.75 Å (Si–O–Al 144°) and 1 Ag at 2.30 Å"}, "shortest_distances_of_other_pairs_Å": {"Ag–Si": 3.2, "Al–Si": 3.2, "Ag–Al": 3.22}, "lowest_mixture_of_other_formulas": [{"formula": "AgAlO2", "space_group": "P6_3/mmc", "share_of_atoms": 0.571, "formation_energy_eV_per_atom": -2.182, "structure_is_from": "the Materials Project"}, {"formula": "SiO2", "space_group": "P3_221", "share_of_atoms": 0.429, "formation_energy_eV_per_atom": -3.021, "structure_is_from": "the Materials Project"}], "energy_above_that_mixture_meV_per_atom": 68}, "structure": {"cell": {"a": 12.929, "c": 15.785}, "sites": [["Ag", "18b", 0.0084, 0.5029, 0], ["Al", "18b", -0.0002, 0.2461, 0.0012], ["Si", "18b", 0.0008, 0.2505, 0.5011], ["O", "18b", 0.0345, 0.361, 0.5665], ["O", "18b", 0.0354, 0.3632, 0.073], ["O", "18b", 0.099, 0.2098, 0.5006], ["O", "18b", 0.1922, 0.3965, 0.1966]], "relaxed_in": "r²SCAN", "before_relaxation": {"source": "a calculated one from the Materials Project", "space_group": "R3c", "cell": {"a": 13.07, "c": 15.922}, "sites": [["Ag", "18b", 0.0097, 0.5048, 0], ["Al", "18b", 0.0004, 0.2475, 0.0024], ["Si", "18b", 0.0011, 0.2492, 0.5022], ["O", "18b", 0.0333, 0.3595, 0.5677], ["O", "18b", 0.0367, 0.3651, 0.0738], ["O", "18b", 0.0999, 0.21, 0.5024], ["O", "18b", 0.1942, 0.3987, 0.1976]]}}, "notes_on_the_results": {"notes": ["Through its 6 O, Ag shares edges with 3 Al and 3 Si, and corners with 4 Ag (Ag–O–Ag 118 to 119°). Through its 4 O, Al shares edges with 3 Ag, and corners with 4 Si. Through its 4 O, Si shares edges with 3 Ag, and corners with 4 Al.", "No moments survive from a start with parallel spins.", "The band gap is direct, at Γ."]}, "run_times": {"relaxation_and_ground_state": ["The learned potential PET-MAD, first guess at the structure, which DFT may not use (42 atoms): 12 s on 4 vCPUs (Intel Xeon).", "r²SCAN single point, 2 runs (42 atoms): 55 s (3×3×3 k-mesh, spin-polarised) and 75 s (54 k-points) on 4 vCPUs.", "r²SCAN relaxation (42 atoms, 3×3×3 k-mesh, 4 steps): 22 s on 16 vCPUs (Intel Xeon).", "r²SCAN single point with band energies, 2 runs (42 atoms, 3×3×3 k-mesh): 28 s (bands at 3 k-points) and 1.7 min (bands at 27 k-points) on 4 vCPUs (Intel Xeon 6975P-C).", "Together these used 24 vCPU-minutes."]}}